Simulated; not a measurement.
{"formula": "HfZrAg2", "space_group": "P4mm", "property": "relaxed structure and formation energy", "method": {"name": "r²SCAN", "program": "dft", "known_error": "On alloys and other crystals with few anions or none in our tests, it missed measured formation enthalpies by 0.05 eV per atom and volumes by 1.5% on average. Its competing phases and elements may have used any of our builds. Put on one zero, their energies agreed within 0.13 meV per atom in nine of ten, but about one magnetic run in fifty ended in another state."}, "notes": ["A learned potential took the relaxation's first steps, and DFT finished it. No distortion of lower symmetry was looked for, except any that an order of spins or orbitals brings, so the crystal may be unstable against one.", "The values with spin–orbit coupling rest on a further run, with no atom moved. All the others leave it out.", "The hull is built from a list of measured and predicted phases of these elements, in the same method. Most of those were relaxed by a learned potential and then loosely by DFT, which in a few left the potential's cell as it was.", "In our tests the cohesive energies of 22 transition metals missed by 0.4 eV per atom on average, and a compound carries its elements' errors in proportion.", "The states at the Fermi level are averaged over about 0.1 eV.", "A label such as Ag1 counts that element's sites, in the structure's order.", "The formation energy is relative to hcp Hf, ω-Zr (lower in r²SCAN than its usual form) and fcc Ag.", "Our list of phases has no other structure of this formula, so none was compared."], "structure": {"cell": {"a": 3.452, "c": 6.599}, "sites": [["Hf", "1a", 0, 0, 0], ["Zr", "1b", 0.5, 0.5, 0.2858], ["Ag", "1a", 0, 0, 0.5334], ["Ag", "1b", 0.5, 0.5, 0.7606]], "relaxed_in": "r²SCAN", "before_relaxation": {"source": "a calculated one from the Open Quantum Materials Database", "space_group": "P4mm", "cell": {"a": 3.45, "c": 6.639}, "sites": [["Hf", "1a", 0, 0, 0], ["Zr", "1b", 0.5, 0.5, 0.2831], ["Ag", "1a", 0, 0, 0.5303], ["Ag", "1b", 0.5, 0.5, 0.7611]]}}, "values": {"formation_energy_eV_per_atom": -0.117, "energy_above_hull_meV_per_atom": 0, "cohesive_energy_eV_per_atom": 4.56, "band_gap_eV": 0.0, "states_at_fermi_level_per_eV_per_atom": 0.54, "unenhanced_sommerfeld_coefficient_mJ_per_K2_per_mol_of_atoms": 1.27, "density_g_per_cm3": 10.25, "volume_Å3_per_atom": 19.65, "magnetic_order": "none", "formation_energy_with_spin_orbit_eV_per_atom": -0.119, "band_gap_with_spin_orbit_eV": 0.0, "states_at_fermi_level_with_spin_orbit_per_eV_per_atom": 0.54, "dimensions_of_bonding": 3, "is_polar": true, "nearest_neighbours_Å": {"Ag–Ag": 2.86, "Hf–Ag": 2.91, "Zr–Ag": 2.94}, "neighbours": {"Hf": "6 Ag (4 at 2.91, 1 at 3.08 and 1 at 3.52 Å), 4 Zr at 3.08 Å and 4 Hf at 3.45 Å", "Zr": "6 Ag (4 at 2.94, 1 at 3.13 and 1 at 3.47 Å), 4 Hf at 3.08 Å and 4 Zr at 3.45 Å", "Ag1": "4 Ag at 2.86 Å, 4 Zr at 2.94 Å and 2 Hf at 3.08 and 3.52 Å [4 more Ag at 3.45 Å]", "Ag2": "4 Ag at 2.86 Å, 4 Hf at 2.91 Å and 2 Zr at 3.13 and 3.47 Å [4 more Ag at 3.45 Å]"}, "lowest_mixture_of_other_formulas": [{"formula": "HfAg", "space_group": "P4/nmm", "share_of_atoms": 0.5, "formation_energy_eV_per_atom": -0.11, "structure_is_from": "the Materials Project"}, {"formula": "ZrAg", "space_group": "P4/nmm", "share_of_atoms": 0.5, "formation_energy_eV_per_atom": -0.123, "structure_is_from": "the Materials Project"}], "energy_above_that_mixture_meV_per_atom": -1}, "notes_on_the_results": {"notes": ["The relaxed crystal is itself among the listed phases, one from OQMD.", "No lower state came from starting with parallel or opposed spins."]}, "run_times": {"relaxation_and_ground_state": ["The learned potential PET-MAD, first guess at the structure, which DFT may not use (4 atoms): 11 s on 4 vCPUs (AMD EPYC).", "r²SCAN single point, 11 runs: from 9 s (4 atoms, 392 k-points, light settings) to 47 s (8 atoms, 250 k-points, spin-polarised, light settings) on 4 vCPUs (Intel Xeon), summing to 4.2 min.", "r²SCAN relaxation (4 atoms, 486 k-points, 5 steps): 20 s on 4 vCPUs (Intel Xeon).", "r²SCAN relaxation (4 atoms, 2,700 k-points, 5 steps): 9 s on 16 vCPUs (AMD EPYC).", "r²SCAN single point with band energies (4 atoms, 512 k-points, bands at 256 k-points): 39 s on 4 vCPUs (Intel Xeon).", "r²SCAN single point with density of states (4 atoms, 1,728 k-points): 45 s on 4 vCPUs (Intel Xeon).", "r²SCAN+SOC single point with density of states (4 atoms, 1,728 k-points): 33 s on 16 vCPUs (Intel Xeon).", "Together these used 35 vCPU-minutes."]}}